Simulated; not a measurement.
{"film": "amorphous In–Hf oxide (In:Hf = 5:1)", "defect": "one added H", "series": "Added H atoms in amorphous In–Hf oxide (In:Hf = 5:1), from site to site", "method": "Plane-wave PAW DFT in our DFT code, at the one k-point (¼, ¼, ¼) and at the film's own fixed lattice. r²SCAN found the structures, with the middle of a smooth cutoff at 330 eV in the searches and then at 540 eV. HSE06, DD-PBE0 and HISS are single points at those structures, at 510 eV. DD-PBE0 has 1/ε∞ = 0.243 of exact exchange, by the film's calculated ε∞, and HISS is a double range-separated hybrid. An even number of electrons was relaxed without spin, and then tested for a lower magnetic state in r²SCAN, but in the hybrids only at saddles with a narrow gap. \"HSE06, relaxed\" is no single point, but has each structure converged again in HSE06. At each charge DFT relaxed starting structures about the site, and for a full shell that stayed there a learned potential proposed more. The lowest form at the site was taken, which needn't be the lowest in the cell. Where hops were searched, it then settled, step by step, into any lower minimum that it reaches with its electrons kept, either over less than 0.2 eV or, if that minimum is no hop away, by a way no higher than its lowest hop. Values are for the settled form unless they say otherwise. H was searched throughout one sphere, of radius 3.5 Å about an O, so its forms lie at different places. At +1 it's a hydroxyl. At −1 it was searched as H⁻ on metal, and separately as a hydroxyl beside two electrons that metals trap within 4.2 Å of the H, and a level takes the lower of those in each method unless it says otherwise. That second search mostly began by drawing two metals together as the O between them made way, or by making room for a lone pair on any Sn, Sb or Ge. It had no learned potential, hops or settling, so how fast its form arises is unknown, and charge 0 wasn't started from it. A formation energy has the Fermi level at the conduction edge, counts O from ½O₂ and H from ½H₂ at rest, and has Kumagai and Oba's correction for a charge's images. A level (q/q′) is the Fermi level at which those charges tie. Levels are counted from the same method's conduction edge in the perfect cell, with its atoms at rest, so a negative one is in the gap and a positive one in the band. That edge is at Γ, from a 2×2×2 mesh. Electrons that spread over more than a quarter of the atoms are the band's, and give no value. Atoms' shares and charges, lengths and harmonic wavenumbers are r²SCAN's. A free energy adds the ideal gas and three modes for each atom that comes or goes, and no other change in the film's vibrations or edges. To see whether the glass itself had relaxed, each full shell's form was undone, with any missing O put back in the best of up to 25 holes. A form one hop away wasn't, and may include such a gain. It's the end of one of the lowest few hops, and others may end lower. A metal counts as bonded to O and to H within 2.65 and 2.45 Å for In and 2.75 and 2.45 Å for Hf. A bond to O is broken or made if it passes that by 0.15 Å on both sides. Coordinates are in Å from the O, the vacant site, the H or the middle of two H.", "film's_making": "The film is modelled by 6 cubic and periodic cells of 155 atoms, with no surface and no hydrogen of their own. They're fully oxidised (In at +3, Hf at +4), so no cation dopes them, and they have no carriers. A learned potential cooled each from a melt, at 30 K/ps from 1,900 to 700 K, at no pressure. Its cations began mixed at random, and cells so small can't show whether they would separate. 5 more of this film's cells were dropped for beginning to crystallise. r²SCAN relaxed the cells to zero pressure, though a cube keeps a shear stress, mostly of 1 to 2 GPa, and aged them: it put a vacancy (neutral, and +2) or a proton at each O, or a hydride beside each metal atom, relaxed, undid that and relaxed again, and kept forms that were over 0.04 eV lower with no O–O or metal–metal bond. A wider search can still find lower ones. A sputtered or ALD film isn't made so, and its structure may differ.", "known_errors": "A random sample of defects was repeated, across some tens of amorphous oxides of In or Sn with various other cations. At the same structures, 34 r²SCAN levels differed in VASP by 0.03 eV, and 70 formation energies by 0.05 (root mean squares; 2 and 4% of the gap). From each method's conduction edge, 136 levels lay on average 0.53 eV higher in r²SCAN than in the RPA with G₀W₀'s edge, and 0.38 higher in HSE06 (20 and 14% of G₀W₀'s gap). DD-PBE0's and HISS's differed from the RPA's by 2 and 4% of it (root mean squares), though their gaps are 19 and 23% wider. None of those was a one-electron level, or that of a hydroxyl's own search. At 16 sites in ten oxides with other cations than In, Ga and Zn, about 50% more starts were added to r²SCAN's search for a hydroxyl at −1. Fourteen kept their energy within 0.05 eV. One came out 0.09 eV higher, and one 0.74 lower, which lowers its level by about a third of r²SCAN's gap. The following tests are of the same methods in amorphous In–Ga–Zn oxides. At 34 sites r²SCAN's search was repeated with twice the effort and another seed. Of their 60 forms, 49 kept their energy within 0.05 eV. Seven came out lower, by up to 0.4 eV (about 30% of r²SCAN's gap), and four higher, by up to 0.75. Forms in five compositions were relaxed again in cells eight times as large, in r²SCAN at the lower cutoff and with no new search. Some bare vacancies then gave their electrons to the band, and fell by 0.4 to 1.5 eV (30% of r²SCAN's gap or more), so the small cell can hold forms that a film wouldn't. They were all three neutral ones whose filled level lay within 0.3 eV of the conduction edge, three of 13 from there to 0.7, and seven of nine at +1 within 0.6, but none of 13 deeper forms. With electrons kept at the defect, 39 levels moved by 0.05 eV (root mean square; 4% of that gap), and 81 formation energies by 0.06, but 20 others, in which more than five atoms move over 0.5 Å, by 0.18 (15%). Those tests were made before the hydroxyl was searched at −1. With about twice the starts its energy stayed within 0.05 eV at 17 of 24 sites, fell at six, by up to 0.3 eV (about 25% of r²SCAN's gap), and rose at one, by 0.4. A site then also starts from the whole cell's other minima, which lowered about one in eight, by a median of 0.3 eV and up to 1.2. Others may be missed by as much. In cells eight times as large, 20 forms with two electrons trapped beside one H were relaxed again too. Five of the nine whose filled level lay over r²SCAN's conduction edge or within 0.3 eV of it gave them to the band, but none of 11 deeper ones. With their electrons kept, their levels moved by 0.05 eV (root mean square; 3% of r²SCAN's gap). With the hydroxyl, 13 r²SCAN levels differed in VASP by 0.02 eV (2% of the gap), and 11 lay on average 0.57 eV over the RPA's, HSE06's 0.36 over, DD-PBE0's 0.04 under and HISS's 0.06 over (19, 12, 1 and 2% of G₀W₀'s gap). The correction for images puts its whole charge at the H, which by a model of two point charges lowers its level by about 0.02 eV.", "lab_check": "Nothing that this method gives for defects in this film has been checked against measurements. Against six measured amorphous oxides with Sn or Mg, HSE06's gaps were on average 31% too narrow, and HISS's and DD-PBE0's 12 and 15% off (root mean squares). What follows is of the same method in oxides of In, Ga and Zn alone. We found no measured thermodynamic level or formation energy of this defect in an amorphous film, so those and their trends with composition are unchecked. r²SCAN and HSE06 make H a shallow donor in crystalline ZnO, In₂O₃ and β-Ga₂O₃, as H or muonium is observed to be, while DD-PBE0 and HISS put its (+1/−1) level 0.3 eV under β-Ga₂O₃'s conduction edge. In dense amorphous InGaZnO₄ each method makes the lowest H⁺ stabler than the lowest H⁻ up to the conduction edge, in all eight cells, and in HSE06 no neutral atom was stable at any of 58 sites, as measured carriers and muons imply. A hydroxyl beside two trapped electrons, which was searched after that check, is stabler than the cell's lowest H⁺ at the edge in one of them in DD-PBE0 and HISS, and in none in r²SCAN or HSE06. With no bar set, H⁻'s filled level there (at the 50 or so sites where it stood out from the valence band) was on average 27% shallower in HSE06 than a measured state that grows with H but may be OH's, and 3 to 6% deeper in HISS and DD-PBE0. Five of hydrogen's harmonic wavenumbers in crystalline ZnO and In₂O₃ were 5.3% from measured ones in r²SCAN (root mean square, with the stretches' anharmonicity taken out), which just misses our bar of 5%. HSE06's gap of amorphous InGaZnO₄ is 21% under measured ones, and DD-PBE0's and HISS's are 8 to 9% over.", "cell": {"atoms": "In50 Hf10 O95", "side_Å": 12.59, "film's_density_g/cm³": 7.47}, "site": "cell 5, site 123, an O that was chosen at random, apart from its cell's others", "cell's_gap_eV": {"r²SCAN": 1.55, "HSE06": 2.49, "DD-PBE0": 3.13, "HISS": 3.42, "HSE06, relaxed": 2.54}, "calculated_static_permittivity_in_the_correction": 18.2, "charges": [{"charge": "+1", "starting_structures": "60, of which 9 went to another place or bonding", "hydrogen_is": "a hydroxyl", "hydrogen": [{"nearest_O_Å": 0.966, "next_O_Å": 2.36, "between_those_O_Å": 3.25, "nearest_O's_metals": "In at 2.19 Å (6 O), In at 2.20 Å (5 O), In at 2.38 Å (6 O)", "Bader_charge_e": 0.56}], "from_the_chosen_site_Å": 2.45, "film's_change": {"furthest_move": "In by 0.26 Å"}, "atoms_within_3.5_Å_xyz": "H 0.00 0.00 0.00; O 0.10 0.09 0.96; O -1.29 -0.28 -1.96; O 1.85 -0.64 -1.42; In 1.62 -1.40 1.47; In 0.19 -2.05 -1.72; O 0.44 -2.66 0.31; In 0.93 2.03 1.59; In -1.05 2.00 -1.58; O -0.68 2.79 0.50; In -1.68 -0.66 2.34; O -2.29 -1.87 0.61; O 2.70 1.47 0.39; O 0.94 2.50 -1.65; Hf 2.52 1.27 -1.66; In -3.19 -0.48 -0.78", "H's_wavenumbers_cm⁻¹": [3718, 841, 641], "formation_energy_eV": {"r²SCAN": -0.67, "HSE06": -0.53, "DD-PBE0": -0.25, "HISS": -0.21}, "of_which_the_images'_correction_in_r²SCAN_eV": 0.08, "a_lower_form_one_hop_away": {"hop": "the proton moves to another O", "barrier_in_r²SCAN_eV": 0.65, "formation_energy_eV": {"r²SCAN": -0.79, "HSE06": -0.69, "DD-PBE0": -0.4, "HISS": -0.4, "HSE06, relaxed": -0.66}}, "to_add_for_a_free_energy_eV": {"for its H, against 0.05 bar of H₂": {"100 °C": 0.44}}}, {"charge": "0", "searched_without": "any start from the hydroxyl beside trapped electrons, which with one electron may be a form too, and the lowest", "starting_structures": "2, of which 1 gave electrons to the conduction band", "no_form": "Its form gave its electrons to the conduction band at the full cutoff."}, {"charge": "−1", "searched_as": "H⁻ on metal", "starting_structures": "45, of which 13 gave electrons to the conduction band and 3 went to another place or bonding", "hydrogen_is": "H on metal", "hydrogen": [{"nearest_O_Å": 2.366, "its_metals": "In at 1.81 Å (5 O), In at 1.82 Å (4 O)", "Bader_charge_e": -0.45}], "from_the_chosen_site_Å": 2.67, "film's_change": {"furthest_move": "O by 1.19 Å", "move_over_0.5_Å": "1 O", "bonds_broken": "2 In–O", "bonds_made": "1 In–O"}, "atoms_within_3.5_Å_xyz": "H 0.00 0.00 0.00; In 1.23 1.16 0.67; In -1.50 -1.02 -0.05; O 1.10 1.40 -1.56; O -0.35 -1.99 1.47; O -1.42 -0.95 -2.11; In 0.52 -0.33 -2.66; O -0.30 2.76 0.34; O 1.36 0.04 2.53; O 2.82 -0.61 0.26; O -2.81 0.42 0.66; In 1.82 -2.06 1.58; O 1.89 -1.91 -1.89; O -1.27 0.96 2.87", "H's_wavenumbers_cm⁻¹": [1934, 768, 451], "highest_filled_Kohn–Sham_level_with_over_8%_on_H,_where_near_or_over_the_valence_edge_eV": {"r²SCAN": -1.48, "HSE06": -2.3, "DD-PBE0": -2.93, "HISS": -3.11, "HSE06, relaxed": -2.33}, "formation_energy_eV": {"r²SCAN": 0.87, "HSE06": 0.72, "DD-PBE0": 0.43, "HISS": 0.26, "HSE06, relaxed": 0.7}, "of_which_the_images'_correction_in_r²SCAN_eV": 0.05, "a_lower_form_one_hop_away": {"hop": "from H on metal to a hydroxyl", "barrier_in_r²SCAN_eV": 1.07, "formation_energy_eV": {"r²SCAN": 0.72, "HSE06": 0.51, "DD-PBE0": 0.24, "HISS": 0.34, "HSE06, relaxed": 0.45}}, "to_add_for_a_free_energy_eV": {"for its H, against 0.05 bar of H₂": {"100 °C": 0.31, "250 °C": 0.42}}}, {"charge": "−1", "searched_as": "a hydroxyl beside two trapped electrons", "starting_structures": "87, of which 37 gave electrons to the conduction band, 8 trapped their charge elsewhere in the film and 3 went to another place or bonding", "hydrogen_is": "a hydroxyl", "hydrogen": [{"nearest_O_Å": 0.976, "next_O_Å": 1.96, "between_those_O_Å": 2.71, "nearest_O's_metals": "In at 2.25 Å (6 O), In at 2.31 Å (5 O), In at 2.36 Å (7 O)", "Bader_charge_e": 0.59}], "trapped_electrons": {"of_the_highest_filled_level": "In with 4 O has 18% (and gains 0.57 e), In with 5 O has 15% (and gains 0.50 e)", "closest_of_those_metals": "In–In at 2.92 Å, against 3.40 in the perfect film"}, "from_the_chosen_site_Å": 2.6, "film's_change": {"furthest_move": "O by 1.68 Å", "move_over_0.5_Å": "2 O and 1 In", "bonds_broken": "4 In–O", "bonds_made": "2 In–O"}, "atoms_within_3.5_Å_xyz": "H 0.00 0.00 0.00; O -0.86 -0.31 0.33; O 1.25 1.35 0.69; O 1.51 -1.46 -0.22; In -0.39 1.06 2.20; In -0.06 -2.42 0.81; In -2.22 0.82 -1.06; O -0.27 1.04 -2.36; In 1.39 -0.56 -2.18; In 2.78 -0.03 0.90; O -1.99 1.99 1.34", "H's_wavenumbers_cm⁻¹": [3538, 985, 728], "trapped_electrons'_Kohn–Sham_level_eV": {"r²SCAN": -0.55, "HSE06": -1.09, "DD-PBE0": -1.71, "HISS": -1.62, "HSE06, relaxed": -1.09}, "formation_energy_eV": {"r²SCAN": 0.62, "HSE06": 0.37, "DD-PBE0": 0.08, "HISS": 0.04, "HSE06, relaxed": 0.31}, "of_which_the_images'_correction_in_r²SCAN_eV": 0.07, "to_add_for_a_free_energy_eV": {"for its H, against 0.05 bar of H₂": {"100 °C": 0.44}}, "relaxed_at_+1,_in_r²SCAN_at_the_lower_cutoff": {"over_the_form_given_at_+1_eV": 0.18, "film's_furthest_atom_from_its_first_place_Å": 0.59}}], "level_(+1/−1)_from_the_conduction_edge_eV": {"r²SCAN": 0.64, "HSE06": 0.45, "DD-PBE0": 0.16, "HISS": 0.13}, "that_level_with_each_form_at_−1_eV": {"searched as H⁻ on metal": {"r²SCAN": 0.77, "HSE06": 0.63, "DD-PBE0": 0.34, "HISS": 0.23}, "searched as a hydroxyl beside two trapped electrons": {"r²SCAN": 0.64, "HSE06": 0.45, "DD-PBE0": 0.16, "HISS": 0.13}}, "that_level_with_the_lower_forms_one_hop_away_eV": {"r²SCAN": 0.7, "HSE06": 0.53, "DD-PBE0": 0.24, "HISS": 0.22, "HSE06, relaxed": 0.48}, "stable_charge_at_the_conduction_edge,_before_any_hop": {"r²SCAN": "+1", "HSE06": "+1", "DD-PBE0": "+1", "HISS": "+1"}, "those_methods_agree_on_it": true, "notes": ["At charge +1, relaxing in HSE06 led to another structure, with a move of 0.5 Å, so that has no value."], "note_on_the_runs": "A run of rough relaxations has up to four, with the time of all and the steps of the longest.", "run_times": ["rough r²SCAN relaxations of a search, in our DFT code, 57 runs (155 to 156 atoms): 88 to 2,069 s each on 4 vCPUs (AMD EPYC, Intel Xeon).", "relaxations with a learned potential, and not DFT, 2 runs (156 atoms): 6 to 8 s each on one shared H100.", "r²SCAN relaxation and single point, in our DFT code, 5 runs (155 to 156 atoms): 240 to 1,249 s each on 8 vCPUs (AMD EPYC, Intel Xeon).", "single points in HSE06, DD-PBE0, HISS, with the search for lower states, in our DFT code, 5 runs (155 to 156 atoms): 43 to 118 s each on one H100.", "HSE06 relaxation and single point, in our DFT code, 5 runs (155 to 156 atoms): 25 to 54 s each on one H100.", "r²SCAN force constants by finite differences, in our DFT code, 3 runs (156 atoms): 367 to 1,268 s each on 8 vCPUs (AMD EPYC, Intel Xeon).", "the molecule H₂ in each method, in our DFT code (2 atoms): 69 s on one H200.", "single points in r²SCAN, HSE06, DD-PBE0, HISS, with the search for lower states, in our DFT code (155 atoms): 121 s on one H100.", "single points in HSE06, with the search for lower states, in our DFT code (155 atoms): 42 s on one H100."]}